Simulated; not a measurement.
{"formula": "Al2VCl8", "space_group": "C2/c", "property": "orbital make-up of the electronic states", "method": {"name": "r²SCAN+U+rVV10 (U = 1 eV on V), with Löwdin's projections of the states", "program": "our DFT code", "known_error": "In our tests on eleven compounds of Cr to Ni, VASP's U, which acts on other orbitals than our DFT code's, gave the d states 1 to 9 points more of the valence edge, in one made the lowest empty state another band's, and moved the d states' centre up by up to 0.4 eV and the anion's p down by up to 0.6 in the five where those were compared, while another choice of orbitals often changes a share by 10 to 60% of itself."}, "notes": ["Our DFT code projects the states on free atoms' orbitals, made orthogonal by Löwdin's method, and our own script averages over energy, so counts and shares are approximate.", "A shell's centre is the mean energy of the middle 80% of its filled states, over all its element's atoms, and its marks are the means around their 10% and 90% points. Its count includes its share of the bonds, so a formally empty shell has one too.", "Energies are from the valence-band top, and states are counted down to −17 eV. A shell may have gaps between its marks, so its centre is a mean and needn't be a level. Weight in a distant band can pull a mark far out, and the centre too.", "The U lowers the filled states of the shell that it acts on and raises the empty ones, so these figures depend on its size.", "The shares of the highest filled and the lowest empty state are means over any states that are degenerate with them. Those within 0.3 eV can differ, since a flatter band nearby can outweigh that state.", "The rest of the states lies in shells that aren't named, such as most elements' outer s, or in no orbital, as between the atoms. Most metals' empty p shells aren't projected on, so their neighbours' counts and shares take in part of that weight.", "The remaining notes are on the crystal's structure and ground state.", "In our tests on five chlorides and bromides, the gap in r²SCAN with a U was up to 1.5 eV too narrow.", "r²SCAN+U+rVV10 can choose the wrong magnetic order, or give one to a crystal that really has none."], "caution": "The crystal's structure or ground state is in some doubt; see the notes after the results.", "values": {"filled_shells": {"Al 3p": {"electrons_per_atom": 1.5, "centre_eV": null, "lower_mark_eV": null, "upper_mark_eV": -3.4}, "V 3d": {"electrons_per_atom": 3.6, "centre_eV": -0.77, "lower_mark_eV": -4.3, "upper_mark_eV": 0.0}, "Cl 3p": {"electrons_per_atom": 5.4, "centre_eV": -3.35, "lower_mark_eV": -5.3, "upper_mark_eV": -2.0}}, "shares_within_0.3_eV_of_the_valence_band_top_percent": {"V 3d": 87, "Cl 3p": 12, "the rest": 1}, "shares_within_0.3_eV_of_the_conduction_band_bottom_percent": {"V 3d": 80, "Cl 3p": 12, "Al 3p": 2, "the rest": 6}, "shares_of_the_highest_filled_state_percent": {"V 3d": 86, "Cl 3p": 13, "the rest": 1}, "shares_of_the_lowest_empty_state_percent": {"V 3d": 80, "Cl 3p": 11, "Al 3p": 3, "the rest": 6}}, "structure": {"cell": {"a": 16.888, "b": 7.51, "c": 11.634, "beta": 131.62}, "sites": [["Al", "8f", 0.0897, 0.2549, 0.0351], ["V", "4e", 0, 1.0091, 0.25], ["Cl", "8f", 0.0703, 0.2282, 0.6873], ["Cl", "8f", 0.0884, 0.251, 0.2203], ["Cl", "8f", 0.1598, 0.015, 0.03], ["Cl", "8f", 0.164, 0.4888, 0.0511]], "relaxed_in": "r²SCAN+U+rVV10 (U = 1 eV on V)", "starting_structure": "a calculated one from the Materials Project"}, "ground_state": {"method": "r²SCAN+U+rVV10", "program": "our DFT code", "energy_above_hull_meV_per_atom": 24, "magnetic_order": "antiferromagnetic", "kind_of_order_is_decided_in_this_method": false}, "notes_on_the_results": {"notes": ["Part of Al 3p lies far down, among the s bands, which pull its lower mark down to −15.9 eV, and can pull its centre too, which comes out at −9.10 eV, so neither is given as a value.", "The remaining notes are on the crystal's structure and ground state.", "The magnetic order is undecided, since the lowest states are too close to rank with confidence.", "The gap depends on the order: in r²SCAN+U+rVV10 and on the same k-points, another state, with a net moment of 3.0 μB per formula unit, has a gap that is 0.07 eV narrower."]}, "run_times": {"this_property": ["Our DFT code, r²SCAN+U+rVV10 single point with density of states (22 atoms, 4×4×4 k-mesh, 9×9×9 k-mesh for the density of states, spin-polarised): 8.5 min on 16 vCPUs (AMD EPYC)."]}}